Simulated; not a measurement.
{"formula": "Lu4CoB13", "space_group": "P4/mnc", "property": "optical response and colour of a metal", "method": {"name": "r²SCAN", "program": "dft", "known_error": "In our tests on 21 metals, its reflectance near 633 nm missed the measured one by 4 percentage points in the median, but by 19 to 28 in copper, TiN and AuAl₂, and in an earlier test by 38 in VN."}, "notes": ["The spectrum is that of independent particles, without local fields or spin–orbit coupling. The free electrons' damping isn't calculated, but taken as 0.1 eV. The transitions between bands are smeared by 0.1 eV, and their lifetimes, which would smooth peaks and dips, are left out.", "A reflectance is a flat surface's at normal incidence, and the colour is that of its mirror reflection in daylight. They and ε are means over polarisations. The film is free-standing and has that mean ε, and the sunlight is AM1.5G. The sphere is far smaller than the wavelength, and a value for a range is a mean over photon energy.", "The lowest plasmon is taken as the first energy at which ε₁ rises through zero with an ε₂ under 2, or under 5 if that zero is sharp. The strongest peak of energy loss can lie far higher. Over 8 eV ε₁ often grazes zero, so the plasmon can be many eV wide, and another zero could have counted. Its energy hasn't been tested against measurement.", "The remaining notes are on the crystal's structure and ground state.", "r²SCAN puts the magnetic metals Cr, Fe and Co too low in energy beside many of their compounds, so one that has been made can seem unstable, most of all where that element is among its competing phases."], "caution": "The crystal's structure or ground state is in some doubt; see the notes after the results.", "values": {"unscreened_plasma_energy_of_free_electrons_eV": 2.77, "least_unscreened_plasma_energy_over_polarisations_eV": 2.57, "polarisation_of_plasmon_and_onset": "along c", "lowest_plasmon_eV": 19.45, "interband_onset_eV": null, "reflectance_percent": {"450 nm": 35, "550 nm": 44, "633 nm": 45, "650 nm": 45}, "permittivity_at_633_nm": {"ε1": 0.71, "ε2": 13}, "interband_ε2": {"0.5 eV": 54, "0.75 eV": 38, "1 eV": 30, "1.25 eV": 31, "1.5 eV": 19, "2 eV": 13, "3 eV": 9.8, "5 eV": 8.8}, "colour_CIELAB": {"L*": 72, "a*": 0, "b*": 9, "C*": 9}, "sunlight_absorbed_by_an_opaque_piece_percent": 48, "daylight_through_a_10_nm_film_percent": 37, "width_of_hyperbolic_range_eV": 0.0, "absorption_of_a_small_sphere_in_water_um2_per_um3": {"400 to 700 nm": 17, "700 to 1350 nm": 7.2}, "mean_interband_ε2_from_800_to_2500_nm": 33}, "structure": {"cell": {"a": 7.193, "c": 6.721}, "sites": [["Lu", "8h", 0.1849, 0.3197, 0], ["Co", "2a", 0, 0, 0], ["B", "2b", 0, 0, 0.5], ["B", "8g", 0.0895, 0.5895, 0.25], ["B", "16i", 0.039, 0.8288, 0.2534]], "relaxed_in": "r²SCAN", "starting_structure": "a measured one from the Crystallography Open Database"}, "ground_state": {"method": "r²SCAN", "program": "dft", "energy_above_hull_meV_per_atom": 100, "magnetic_order": "none"}, "notes_on_the_results": {"notes": ["The free electrons' plasma energy is 2.77 eV (2.6 across c and 3.1 along c). The plasmon is given for light polarised along c, where the crystal conducts best. That polarisation's ε₁ first rises through zero at 0.73 eV, but with an ε₂ of 43 that is too damped to count as a plasmon. The lowest zero that is sharp, or has little loss, is the plasmon at 19.45 eV.", "For light polarised along c, the ε₂ of the transitions between bands is already over 1 at 0.3 eV, the lowest energy that is looked at, so no onset is given. A clear window, in which it stays under 1 just above the plasmon, is looked for only where the plasmon lies under 5 eV.", "At 633 nm, by axis, ε is 2.8 + 11i across c and −3.5 + 17i along c. Depending on the polarisation, it reflects 40% across c and 56% along c, a contrast of 16 points.", "The absorption of a small sphere of it in water has no strong, clear peak between 0.5 and 5 eV, but rises to 38 μm² per μm³ by 5 eV. The sphere's plasmon needs ε₁ near −3.5 and a small ε₂.", "From 1.68 eV to 2.65 eV, ε₁ is negative for one polarisation and positive for another, and that is the widest of several such stretches. But to count as hyperbolic it has to be larger in size than ε₂ in both, and no such range is 0.05 eV wide. Within that stretch it comes nearest at 2.40 eV, where ε is 3.3 + 8.3i across c and −4.5 + 12i along c.", "The remaining notes are on the crystal's structure and ground state.", "Its volume ends 9% smaller and its cell's c ends 11% shorter than in the measured structure from which it began, which is beyond the usual error."]}, "run_times": {"this_property": ["r²SCAN single point with independent-particle optics (36 atoms, 180 k-points, 45-point k-mesh for the optics, 327 bands, k·p interpolation between the k-points): 57 s on 16 vCPUs (AMD EPYC)."]}}